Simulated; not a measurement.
{"formula": "C7H12Cl3NO4S", "space_group": "P-1", "property": "refractive index and optical absorption", "method": {"name": "r²SCAN+rVV10 by independent particles, moved to HSE06's gap, without excitons, local fields, phonons or spin–orbit coupling", "program": "dft", "known_error": "In our tests on three crystals of molecules or rare-gas atoms the refractive index was 6 to 9% too high, partly because their relaxed cells are denser than the measured ones."}, "notes": ["The onsets rest on HSE06's gap, which is too narrow in such crystals, and leave out excitons, which lower a real edge and so take back much of that error, or reverse it. In our two tests, that gap lay 0.3 and 0.4 eV above the measured edge of absorption.", "Coordinates of k are in the reciprocal axes of the conventional cell.", "The remaining notes are on the crystal's structure and ground state.", "In a crystal of molecules, the gap in r²SCAN+rVV10 was typically 35 to 45% narrower than by G₀W₀ in our tests."], "caution": "The crystal's structure or ground state is in some doubt; see the notes after the results.", "structure": {"cell": {"a": 5.824, "b": 8.838, "c": 12.452, "alpha": 73.73, "beta": 87.72, "gamma": 85.59}, "sites": [["C", "2i", 0.0235, 0.0248, 0.2336], ["C", "2i", 0.1205, 0.0195, 0.6537], ["C", "2i", 0.2013, 0.5118, 0.397], ["C", "2i", 0.2988, 0.3706, 0.359], ["C", "2i", 0.3885, 0.4755, 0.7647], ["C", "2i", 0.4132, 0.4192, 0.2428], ["C", "2i", 0.4939, 0.74, 0.034], ["H", "2i", 0.0084, 0.3032, 0.6509], ["H", "2i", 0.155, 0.2987, 0.3565], ["H", "2i", 0.2432, 0.5401, 0.7155], ["H", "2i", 0.2786, 0.4794, 0.1845], ["H", "2i", 0.3346, 0.6836, 0.0324], ["H", "2i", 0.3564, 0.2191, 0.5159], ["H", "2i", 0.4348, 0.6554, 0.5281], ["H", "2i", 0.4674, 0.8289, 0.0798], ["H", "2i", 0.4535, 0.2028, 0.0519], ["H", "2i", 0.4399, 0.809, 0.5803], ["H", "2i", 0.4385, 0.3734, 0.7331], ["H", "2i", 0.4748, 0.3127, 0.2194], ["O", "2i", 0.0663, 0.6056, 0.3226], ["O", "2i", 0.143, 0.1653, 0.6132], ["O", "2i", 0.2478, 0.5313, 0.4868], ["O", "2i", 0.1944, 0.9108, 0.6154], ["N", "2i", 0.4571, 0.2743, 0.4467], ["S", "2i", 0.2744, 0.4024, 0.9057], ["Cl", "2i", 0.0505, 0.0884, 0.8548], ["Cl", "2i", 0.0171, 0.7722, 0.8378], ["Cl", "2i", 0.3222, 0.9768, 0.2738]], "relaxed_in": "r²SCAN+rVV10", "starting_structure": "a measured one from the Crystallography Open Database"}, "values": {"refractive_index_at_long_wavelengths": 1.67, "electronic_permittivity": 2.79, "refractive_index_at_589_nm": 1.69, "refractive_index_at_589_nm_by_polarisation": {"at 32° from a": 1.64, "at 29° from c": 1.69, "at 14° from b": 1.74}, "birefringence_at_long_wavelengths": 0.089, "birefringence_at_589_nm": 0.098, "abbe_number": 41, "onset_of_direct_absorption_at_1_per_μm_eV": 4.0, "onset_above_band_gap_eV": 0.06, "onset_of_direct_absorption_at_10_per_μm_eV": 4.68, "direct_absorption_at_589_nm_per_μm": 0, "efficiency_of_an_ideal_solar_cell_0.5_μm_thick_by_direct_absorption_percent": 0.0}, "ground_state": {"method": "r²SCAN+rVV10", "program": "dft", "energy_above_hull_meV_per_atom": 217, "magnetic_order": "none"}, "notes_on_the_results": {"notes": ["Every transition is moved up by 1.07 eV, which makes the least direct gap 3.96 eV, as in HSE06. The band gap in HSE06 is 3.94 eV, and without phonons nothing is absorbed between the two.", "The transition across r²SCAN+rVV10's least direct gap, at the zone-boundary point k = (0.5, 0, 0.5), is weak: its Kane energy 2|p|²/m is 0.08 eV, as a mean over polarisations. No transition at that point up to 3.0 eV higher has a mean Kane energy of 1 eV.", "Some polarisation reaches 1 per μm at 3.96 eV, and each has done so by 5.00 eV. But they don't all reach it at once until 5.76 eV.", "Up to 11 eV, the mean ε₂, smoothed by 0.1 eV, has 6 peaks, of which the lowest in energy and the most prominent are 0.70 at 4.7 eV, 1.3 at 7.2 eV, 2.1 at 8.1 eV and 2.7 at 10.0 eV.", "The remaining notes are on the crystal's structure and ground state.", "The crystal's relaxation moved far from the starting structure.", "Its volume ends 7% smaller than in the measured structure from which it began. The calculation leaves out thermal and zero-point expansion."]}, "run_times": {"this_property": ["HSE06 single point with band energies (56 atoms, 18 k-points, bands at 6 k-points): 44 s on 32 vCPUs (Intel Xeon).", "r²SCAN+rVV10 single point with independent-particle optics (56 atoms, 36 k-points, 18-point k-mesh for the optics, 239 bands, k·p interpolation between the k-points): 27 s on 16 vCPUs (AMD EPYC).", "r²SCAN+rVV10 single point with independent-particle optics (56 atoms, 36 k-points, 1 k-point for the optics, 81 empty bands): 48 s on 16 vCPUs (Intel Xeon).", "Together these used 43 vCPU-minutes."]}}